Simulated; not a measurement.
{"formula": "C5H6N4", "space_group": "P-1", "property": "refractive index and optical absorption", "method": {"name": "r²SCAN+rVV10 by independent particles, moved to HSE06's gap, without excitons, local fields, phonons or spin–orbit coupling", "program": "dft", "known_error": "In our tests on three crystals of molecules or rare-gas atoms the refractive index was 6 to 9% too high, partly because their relaxed cells are denser than the measured ones."}, "notes": ["Local fields, which are strong in a molecule or a molecular ion, would lower the index most along its bonds, and can halve the birefringence.", "The onsets rest on HSE06's gap, which is too narrow in such crystals, and leave out excitons, which lower a real edge and so take back much of that error, or reverse it. In our two tests, that gap lay 0.3 and 0.4 eV above the measured edge of absorption.", "Coordinates of k are in the reciprocal axes of the conventional cell.", "The remaining notes are on the crystal's structure and ground state.", "In a crystal of molecules, the gap in r²SCAN+rVV10 was typically 35 to 45% narrower than by G₀W₀ in our tests."], "structure": {"cell": {"a": 5.395, "b": 6.936, "c": 7.563, "alpha": 86.26, "beta": 73.18, "gamma": 81.88}, "sites": [["C", "2i", -0.0024, 0.3385, 0.2456], ["C", "2i", 0.0129, 0.7292, 0.5598], ["C", "2i", 0.0189, 0.8333, 0.2139], ["C", "2i", 0.2036, 0.1256, 0.6397], ["C", "2i", 0.2398, 0.7406, 0.2565], ["H", "2i", 0.0186, 0.8681, 0.0726], ["H", "2i", 0.2318, 0.5046, 0.9], ["H", "2i", 0.3608, 0.2659, 0.1691], ["H", "2i", 0.3829, 0.0477, 0.6603], ["H", "2i", 0.3863, 0.5605, 0.6684], ["H", "2i", 0.423, 0.7084, 0.1498], ["N", "2i", 0.2076, 0.177, 0.4658], ["N", "2i", 0.2149, 0.3275, 0.1149], ["N", "2i", 0.233, 0.5876, 0.7821], ["N", "2i", 0.2384, 0.6868, 0.4297]], "relaxed_in": "r²SCAN+rVV10", "starting_structure": "a measured one from the Crystallography Open Database"}, "values": {"refractive_index_at_long_wavelengths": 1.79, "electronic_permittivity": 3.22, "refractive_index_at_589_nm": 1.84, "refractive_index_at_589_nm_by_polarisation": {"at 20° from b": 1.55, "at 44° from c": 1.94, "at 51° from c": 2.0}, "birefringence_at_long_wavelengths": 0.414, "birefringence_at_589_nm": 0.458, "abbe_number": 22, "onset_of_direct_absorption_at_1_per_μm_eV": 4.11, "onset_above_band_gap_eV": 0.11, "onset_of_direct_absorption_at_10_per_μm_eV": 4.21, "direct_absorption_at_589_nm_per_μm": 0, "efficiency_of_an_ideal_solar_cell_0.5_μm_thick_by_direct_absorption_percent": 0.0}, "ground_state": {"method": "r²SCAN+rVV10", "program": "dft", "energy_above_hull_meV_per_atom": 177, "magnetic_order": "none"}, "notes_on_the_results": {"notes": ["Every transition is moved up by 0.95 eV, which makes the least direct gap 4.01 eV, as in HSE06. That is also its band gap.", "The transition across r²SCAN+rVV10's least direct gap, at the zone-boundary point k = (0.5, 0, 0), is forbidden or nearly so: its Kane energy 2|p|²/m is under 0.01 eV. The first transition at that point whose mean Kane energy is 1 eV or more lies 1.35 eV higher.", "Some polarisation reaches 1 per μm at 4.08 eV, and at 4.30 eV all of them do, a spread of 0.22 eV. The first polarisation lies at 50° from a and the last at 21° from c, 78° apart.", "Up to 11 eV, the mean ε₂, smoothed by 0.1 eV, has 6 peaks, of which the lowest in energy and the most prominent are 1.5 at 4.6 eV, 4.1 at 5.5 eV, 3.9 at 6.1 eV and 4.2 at 7.2 eV.", "The remaining notes are on the crystal's structure and ground state.", "Its volume ends 8% smaller than in the measured structure from which it began. The calculation leaves out thermal and zero-point expansion."]}, "run_times": {"this_property": ["HSE06 single point with band energies (30 atoms, 30 k-points, bands at 7 k-points): 17 s on 16 vCPUs (Intel Xeon).", "r²SCAN+rVV10 single point with independent-particle optics (30 atoms, 60 k-points, 30-point k-mesh for the optics, 115 bands, k·p interpolation between the k-points): 11 s on 16 vCPUs (AMD EPYC).", "r²SCAN+rVV10 single point with independent-particle optics (30 atoms, 60 k-points, 1 k-point for the optics, 42 empty bands): 21 s on 16 vCPUs (Intel Xeon).", "Together these used 13 vCPU-minutes."]}}